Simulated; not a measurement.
{"formula": "CaYPdAu", "space_group": "Amm2", "property": "Bader charges", "method": {"name": "r²SCAN, with Bader's analysis of the density", "program": "our DFT code", "known_error": "In our tests on over 100 crystals, our DFT code's and VASP's mean charges of an element differed by 0.01 e in the median, and by about 0.3 e at most, in perchlorates, where our DFT code's match a calculation with all the electrons."}, "notes": ["A Bader charge is not an oxidation state: in a salt it's usually smaller, and in an alloy it also counts how the atoms share the space.", "Our own script averages the atoms' charges, and gives any maximum of the density on a bond between two like atoms of a non-metal or metalloid to those atoms.", "Electrons between the atoms, as in an electride, count as an atom's unless the density has a maximum there.", "The values leave out spin–orbit coupling."], "values": {"mean_charges_e": {"Ca": 1.38, "Y": 1.68, "Pd": -1.5, "Au": -1.55}, "mean_basin_volumes_Å3": {"Ca": 13.8, "Y": 17.1, "Pd": 30.4, "Au": 32.7}}, "structure": {"cell": {"a": 4.489, "b": 3.861, "c": 10.855}, "sites": [["Ca", "2a", 0, 0, 0], ["Y", "2b", 0.5, 0, 0.2783], ["Pd", "2a", 0, 0, 0.7268], ["Au", "2b", 0.5, 0, 0.561]], "relaxed_in": "r²SCAN", "starting_structure": "a calculated one from the Alexandria database"}, "ground_state": {"method": "r²SCAN", "program": "our DFT code", "energy_above_hull_meV_per_atom": 36, "magnetic_order": "none"}, "run_times": {"this_property": ["Our DFT code, r²SCAN single point with Bader charges (4 atoms, 2,160 k-points): 91 s on 4 vCPUs (Intel Xeon)."]}}